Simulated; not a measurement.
{"formula": "Rb3CuS2", "space_group": "R-3c", "property": "band gap", "method": {"name": "HSE06, without phonons or spin–orbit coupling, but for the values that name the coupling", "program": "dft", "known_error": "In our tests on 80 compounds of Cu or Ag, HSE06 missed the measured gap by 0.35 eV on average, and was usually too narrow."}, "caution": "The crystal's structure or ground state is in some doubt; see the notes after the results.", "values": {"band_gap_eV": 3.12, "gap_type": "direct", "valence_top_at": "Γ", "conduction_bottom_at": "Γ", "least_direct_gap_eV": 3.12, "band_gap_with_spin_orbit_eV": 3.08}, "structure": {"cell": {"a": 8.961, "c": 17.361}, "sites": [["Rb", "18e", 0.2798, 0, 0.25], ["Cu", "6b", 0, 0, 0], ["S", "12c", 0, 0, 0.1221]], "relaxed_in": "r²SCAN+rVV10", "starting_structure": "a calculated one, made by putting other elements into a structure from the Materials Project or the Crystallography Open Database and relaxing it with the learned potential PET-OMat"}, "ground_state": {"method": "r²SCAN+rVV10", "program": "dft", "energy_above_hull_meV_per_atom": 0, "band_gap_eV": 2.26, "magnetic_order": "none"}, "notes_on_the_results": {"notes": ["The gap with spin–orbit coupling is HSE06's, less the 0.04 eV that the coupling takes from the gap in r²SCAN on this structure.", "The remaining notes are on the crystal's structure and ground state.", "Learned potentials relaxed some other structures of this formula and put them higher, and DFT didn't calculate them, so one may still be lower."]}, "run_times": {"this_property": ["HSE06 single point with band energies (12 atoms, 3×3×3 k-mesh, bands at 3 k-points): 15 s on 16 vCPUs (AMD EPYC).", "r²SCAN single point, 2 runs (12 atoms): 10 s (3×3×3 k-mesh) and 17 s (5×5×5 k-mesh) on 4 vCPUs (Intel Xeon).", "r²SCAN single point with band energies, 2 runs (12 atoms, 3×3×3 k-mesh): 14 s (bands at 3 k-points) and 23 s (bands at 42 k-points) on 4 vCPUs (Intel Xeon).", "r²SCAN+SOC single point with band energies (12 atoms, 3×3×3 k-mesh, with a search for the band edges over many further k-points): 6 s on 16 vCPUs (AMD EPYC).", "Together these used 9.9 vCPU-minutes.", "Of these, the runs added for a study of the band edges with spin–orbit coupling (methods run: r²SCAN, r²SCAN+SOC) used 5.9 vCPU-minutes.", "A calculation may also rest on runs that weren't added for it."]}}